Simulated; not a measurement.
{"formula": "ThRu3Si2", "space_group": "P6/mmm", "property": "plasma frequency and Fermi velocity", "method": {"name": "r²SCAN", "program": "The DFT code and BoltzTraP2 26.3.1", "known_error": "In our tests on 28 metals, its plasma frequencies missed the measured ones by 13% in the median and were mostly too high, most of all in the magnets Fe and FeSn, at 1.7 and 2.6 times the measured."}, "notes": ["BoltzTraP2 interpolated the bands from 1064 irreducible k-points. The sums over the Fermi surface are at 300 K, without spin–orbit coupling. The plasma frequency is Drude's, unscreened. All electrons are taken to have one mean free path λ, which isn't calculated. Correlations that make electrons heavier are left out."], "values": {"plasma_frequency_eV": 4.7, "rms_fermi_velocity_1e5_m_per_s": 5.19, "resistivity_times_mean_free_path_1e-16_ohm_m2": 12.9, "lowest_plasma_frequency_eV": 2.59, "highest_plasma_frequency_eV": 7.26, "resistivity_times_mean_free_path_along_best_axis_1e-16_ohm_m2": 6.01, "resistivity_times_mean_free_path_along_worst_axis_1e-16_ohm_m2": 30.0}, "structure": {"cell": {"a": 5.635, "c": 3.57}, "sites": [["Th", "1a", 0, 0, 0], ["Ru", "3g", 0.5, 0, 0.5], ["Si", "2c", "1/3", "2/3", 0]], "relaxed_in": "r²SCAN", "starting_structure": "a calculated one from the Materials Project"}, "ground_state": {"method": "r²SCAN", "program": "dft", "energy_above_hull_meV_per_atom": 56, "magnetic_order": "none"}, "notes_on_the_results": {"notes": ["The plasma frequency is 2.59 eV in the ab plane and 7.26 along c, with a root mean square of 4.70. On their own k-mesh, these sums have 0.51 states per eV and atom at the Fermi level.", "The resistivity times λ is 30.0 × 10⁻¹⁶ Ω m² in the ab plane and 6.01 along c, with a harmonic mean of 12.9."]}, "run_times": {"this_property": ["r²SCAN single point with band energies, 5 runs (6 atoms, 539 k-points): from 9 s (bands at 70 k-points) to 19 s (bands at 320 k-points) on 4 vCPUs (AMD EPYC), summing to 73 s.", "r²SCAN single point with band energies, 2 runs (6 atoms, 539 k-points): 12 s (bands at 420 k-points) and 12 s (bands at 1,064 k-points) on 16 vCPUs (AMD EPYC).", "BoltzTraP2, band interpolation and Boltzmann transport, 4 runs (6 atoms): from 6 s (7 bands, 70 irreducible k-points) to 14 s (8 bands, 1,064 irreducible k-points) on 4 vCPUs (Intel Xeon), summing to 33 s.", "Together these used 13 vCPU-minutes."]}}